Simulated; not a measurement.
{"formula": "Y8C3Se3S", "space_group": "R-3m", "property": "electric field gradients and quadrupole couplings", "method": {"name": "r²SCAN", "program": "dft", "known_error": "In our tests on 74 crystals, 83 quadrupole couplings of various elements lay typically 10% from the measured ones, and within 25% four times in five, though small ones can be far off."}, "notes": ["The gradients are for atoms at rest. Vzz is the tensor's principal value of largest size. A coupling is the size of eQVzz/h, for the isotope's tabulated quadrupole moment Q (Stone, IAEA, INDC(NDS)-0833, 2021). A site's number counts its element's sites in the structure's order."], "caution": "Some of these results are doubtful; see the notes after them.", "values": {"sites": {"Y1": {"Vzz_1e21_V_per_m2": 0.91, "asymmetry": 0.0}, "Y2": {"Vzz_1e21_V_per_m2": 7.38, "asymmetry": 0.18}, "C": {"Vzz_1e21_V_per_m2": -0.36, "asymmetry": 0.41}, "Se": {"Vzz_1e21_V_per_m2": -4.45, "asymmetry": 0.17}, "S": {"Vzz_1e21_V_per_m2": -0.13, "asymmetry": 0.0, "Vzz_axis": "along c", "isotope": "33S", "quadrupole_coupling_size_MHz": 0.217, "highest_NQR_line_MHz": 0.108}}}, "structure": {"cell": {"a": 7.585, "c": 19.359}, "sites": [["Y", "6c", 0, 0, 0.2346], ["Y", "18h", 0.1545, 0.8455, 0.0946], ["C", "9d", 0.5, 0, 0.5], ["Se", "9e", 0.5, 0, 0], ["S", "3b", 0, 0, 0.5]], "relaxed_in": "r²SCAN", "starting_structure": "a calculated one from the Alexandria database"}, "ground_state": {"method": "r²SCAN", "program": "dft", "energy_above_hull_meV_per_atom": 10, "magnetic_order": "none"}, "notes_on_the_results": {"notes": ["By Löwdin's projections, S's p orbital along the axis of Vzz holds 1.59 electrons, and the two across it 1.57 each on average. These counts move charge from anions to cations, so they compare only between sites with like neighbours, and to about 0.03 electron. In our tests an imbalance of under 0.2 electron followed the gradient poorly.", "At Y1, Y2, C and Se, a coarser mesh of k-points may change the gradient by up to a quarter, or by 0.04 × 10²¹ V/m² where it is small."]}, "run_times": {"this_property": ["r²SCAN single point with electric field gradients, 2 runs (15 atoms): 9 s (7×7×7 k-mesh) and 17 s (9×9×9 k-mesh) on 16 vCPUs (AMD EPYC).", "r²SCAN single point (15 atoms, 7×7×7 k-mesh): 14 s on 16 vCPUs (AMD EPYC).", "Together these used 11 vCPU-minutes."]}}